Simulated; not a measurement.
{"formula": "Pd15Cu4In", "space_group": "P4/mmm", "property": "Bader charges", "method": {"name": "r²SCAN, with Bader's analysis of the density", "program": "our DFT code", "known_error": "In our tests on over 100 crystals, our DFT code's and VASP's mean charges of an element differed by 0.01 e in the median, and by about 0.3 e at most, in perchlorates, where our DFT code's match a calculation with all the electrons."}, "notes": ["Sites are numbered by element in the order of the structure's list, and are given only where an element's atoms differ by 0.05 e or more.", "A Bader charge is not an oxidation state: in a salt it's usually smaller, and in an alloy it also counts how the atoms share the space.", "Our own script averages the atoms' charges, and gives any maximum of the density on a bond between two like atoms of a non-metal or metalloid to those atoms.", "Electrons between the atoms, as in an electride, count as an atom's unless the density has a maximum there."], "structure": {"cell": {"a": 3.883, "c": 19.237}, "sites": [["Pd", "1a", 0, 0, 0], ["Pd", "2e", 0, 0.5, 0.5], ["Pd", "2g", 0, 0, 0.2061], ["Pd", "2g", 0, 0, 0.4023], ["Pd", "4i", 0, 0.5, 0.1073], ["Pd", "4i", 0, 0.5, 0.3041], ["Cu", "2h", 0.5, 0.5, 0.2058], ["Cu", "2h", 0.5, 0.5, 0.4018], ["In", "1c", 0.5, 0.5, 0]], "relaxed_in": "r²SCAN", "starting_structure": "a calculated one from the Alexandria database"}, "values": {"mean_charges_e": {"Pd": -0.14, "Cu": 0.31, "In": 0.87}, "charges_of_unlike_sites_e": {"Pd1": -0.3, "Pd2": -0.11, "Pd3": -0.11, "Pd4": -0.1, "Pd5": -0.19, "Pd6": -0.11}, "mean_basin_volumes_Å3": {"Pd": 15.4, "Cu": 11.2, "In": 14.2}}, "ground_state": {"method": "r²SCAN", "program": "our DFT code", "energy_above_hull_meV_per_atom": 14, "magnetic_order": "none"}, "run_times": {"this_property": ["Our DFT code, r²SCAN single point with Bader charges (20 atoms, 864 k-points): 79 s on 16 vCPUs (Intel Xeon)."]}}